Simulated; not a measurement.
{"material": "amorphous Al₅₆Si₂₆Hf₁₈ oxynitride with 50% N", "nominal_atomic_percent": {"Al": 23.57, "Hf": 7.58, "N": 28.96, "O": 28.96, "Si": 10.94}, "how_its_cells_were_made": "The learned potential PET-MAD-S 1.6 cooled 6 melts of about 101 atoms (starting temperature 3700 to 4400 K) at 81 to 97 K/ps, with its pressure corrected to DFT's, to 45% of their starting temperature, and then to 300 K in a few ps. VASP, in r²SCAN+rVV10 without spin, then relaxed each glass's atoms and volume at 0 K. Springs kept the hot anions from pairing. So fast a quench leaves more disorder than a real glass has, and the composition may really crystallise or unmix.", "cells": 6, "density": {"method": "The volume that VASP's r²SCAN+rVV10 gave after the learned potential's quench.", "known_error": "It was 4% from the measured density (root mean square) in 45 oxide glasses and dense films.", "g_per_cm3": 4.57}, "thermal_conductivity": {"method": "Calculated by the harmonic theory of Allen and Feldman, in r²SCAN+rVV10 without spin, by our plane-wave PAW DFT code. That relaxed each cell's atoms again at its volume, to 0.003 eV/Å, and found its force constants by perturbation theory, at 500 eV and Γ. They were interpolated to 4×4×4 wavevectors, with the long-ranged forces of the Born charges. A mode's diffusivity sums its couplings to the others by the heat flux, and we gave that sum's delta function a Gaussian's standard deviation of 1.5 meV, which is four spacings of the lower half of the modes. The modes have Bose–Einstein statistics, and the structure is frozen at every temperature. Anharmonicity, the long free paths of sound waves, any electrons' heat and a film's interfaces are left out.", "known_error": "It usually reads low, and it failed its check on films. For about 55 bulk oxide glasses at room temperature, it gave a median 0.8 of the measured value, and 0.65 to 1.1 for eight in ten. About a quarter of those were measured as diffusivities, which we multiplied by our own heat capacities. For 19 oxide and nitride films the median was 0.8 too, but that range was 0.5 to 1.6, and it predicted the changes between one laboratory's films no better than assuming none. In–Zn and In–Ga–Zn oxides read 0.45 to 0.75, and no oxide of Hf or Zr could be checked. Other temperatures are nearly unchecked, and the cold values can be much lower still, as Si₃N₄'s was at 100 K.", "numerical_tests": "In tests on three to fourteen oxide cells each, other k-points, a higher cutoff or HSE06 moved the value at 300 K by under 2%. Twice the atoms moved Al₂O₃'s by 2%, and SiO₂'s by −1 ± 8%. VASP's force constants, with our own sum, agreed within 3% in two cells.", "at_300_k_w_per_m_k": 0.991, "its_standard_error_over_the_cells": 0.02, "by_cell_at_300_k_w_per_m_k": {"1": 1.04, "2": 0.995, "3": 0.923, "4": 0.991, "5": 0.969, "6": 1.03}, "thermal_diffusivity_at_300_k_mm2_per_s": 0.432, "by_temperature_w_per_m_k": {"100 K": 0.378, "150 K": 0.595, "200 K": 0.766, "250 K": 0.894, "300 K": 0.991, "400 K": 1.12, "500 K": 1.19, "600 K": 1.24}}, "minimum_thermal_conductivity": {"method": "Cahill and Pohl's formula, for comparison, with the speeds of sound from Voigt's averages of VASP's r²SCAN+rVV10 elastic constants. For those a learned potential proposed how the ions follow a strain.", "known_error": "For about 75 oxides and nitrides, the value at 300 K was a median 1.0 times the measured one, and 0.7 to 1.6 for eight in ten. Such cells' Young's moduli average about a fifth under the measured ones, so the speeds are probably a tenth low.", "longitudinal_and_transverse_speeds_km_per_s": [7.01, 3.9], "at_300_k_w_per_m_k": 1.3, "at_high_temperature_w_per_m_k": 1.6}, "thermodynamics": {"method": "Our harmonic sums over the same r²SCAN+rVV10 modes of our DFT code, at constant volume.", "known_error": "They weren't checked against measurements. They leave out anharmonicity, expansion, the glass transition and the configurational entropy.", "heat_capacity_j_per_g_k": {"100 K": 0.156, "150 K": 0.264, "200 K": 0.359, "250 K": 0.439, "300 K": 0.503, "400 K": 0.593, "500 K": 0.649, "600 K": 0.685}, "vibrational_entropy_at_300_k_j_per_k_and_mole_of_atoms": 13.9, "zero_point_energy_mev_per_atom": 92.2}, "vibrations": {"method": "Our sums over the same harmonic r²SCAN+rVV10 modes and Allen–Feldman diffusivities of our DFT code, with the cells pooled. A participation ratio is 1 where all atoms share a mode's energy equally.", "known_error": "They weren't checked against measurements. In four cells of various glasses, VASP's wavenumbers agreed within about 5 cm⁻¹ (root mean square). So small a cell describes the lowest band poorly, and overstates a localised mode's participation ratio.", "columns": ["per cent of the modes", "their mean diffusivity in mm²/s", "per cent of the conductivity at 300 K", "their mean participation ratio at Γ", "per cent of the infrared intensity at Γ, by the Born charges of every cell"], "by_wavenumber_per_cm": {"0 to 100": [4.1, 0.721, 10.8, 0.1, 0.5], "100 to 200": [11.0, 0.477, 18.2, 0.29, 2.1], "200 to 300": [13.6, 0.513, 22.5, 0.44, 4.1], "300 to 400": [13.4, 0.486, 18.9, 0.44, 6.8], "400 to 500": [11.5, 0.412, 11.9, 0.43, 8.9], "500 to 600": [11.2, 0.312, 7.4, 0.36, 13.2], "600 to 700": [10.4, 0.258, 4.6, 0.3, 20.1], "700 to 800": [8.5, 0.243, 2.8, 0.24, 16.6], "800 to 900": [7.1, 0.232, 1.8, 0.19, 12.4], "900 to 1000": [5.3, 0.204, 0.9, 0.12, 8.7], "1000 to 1100": [2.7, 0.174, 0.3, 0.07, 4.3], "1100 to 1200": [1.0, 0.074, 0.0, 0.03, 2.3]}}, "dielectric_response": {"method": "Perturbation theory in r²SCAN+rVV10 by our DFT code, on a shifted 2×2×2 mesh, with the ions' part from the harmonic modes at Γ. One soft mode can dominate that part in a cell, so these are medians over every cell.", "known_error": "These weren't themselves checked against measurements. In 356 oxide cells both constants were a median 2% above those of a method in VASP, whose static constant erred by about 25% against measured oxides. That one was 1.6 to 1.8 times too high for five of nine films with much La or Zr, and only 0.4 to 0.6 of the four highest measured constants, those of Nb₂O₅, SrTa₂O₆, LaLuO₃ and a bismuth borate.", "electronic_dielectric_constant": 3.89, "static_dielectric_constant": 11.5, "mean_born_charges_e": {"Al": 2.79, "Hf": 4.44, "N": -2.49, "O": -2.14, "Si": 3.21}}, "run_times": ["r²SCAN+rVV10 relaxation, perturbation theory with a field and Allen–Feldman sums in our DFT code, 6 runs (100 to 102 atoms): 392 to 485 s each on 16 vCPUs (AMD EPYC)."]}